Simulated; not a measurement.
{"formula": "Sc9In3N2", "space_group": "P-3m1", "property": "magnetic ground state among collinear orders", "method": {"name": "r²SCAN", "program": "dft", "known_error": "On metals with no moment on V to Ni or in an f shell in our tests, it told rightly whether a magnet has a net moment or is an antiferromagnet in 4 of 7, gave moments to 7 of 18 that have no magnetic order, and made weak magnets' moments several times too large. Its competing phases and elements may have used one too. Put on one zero, their energies agreed within 0.13 meV per atom in nine of ten, but about one magnetic run in fifty ended in another state."}, "notes": ["The moments are spins alone, and a site's is that within a sphere whose radius is about 0.4 of its atom's shortest bond.", "A label such as Sc1 counts that element's sites, in the structure's order.", "The polarisation is averaged over about 0.1 eV."], "caution": "Some of these results are doubtful; see the notes after them.", "structure": {"cell": {"a": 6.338, "c": 7.782}, "sites": [["Sc", "3e", 0.5, 0, 0], ["Sc", "6i", 0.1697, 0.8303, 0.3294], ["In", "1a", 0, 0, 0], ["In", "2d", "1/3", "2/3", 0.6652], ["N", "2d", "1/3", "2/3", 0.162]], "relaxed_in": "r²SCAN", "starting_structure": "a calculated one from the Alexandria database"}, "values": {"magnetic_order": "ferromagnetic", "kind_of_order_is_decided_in_this_method": false, "net_moment_μB_per_formula_unit": 2.58, "magnetisation_T": 0.11, "site_moments_μB": {"Sc1": 0.06, "Sc2": 0.17}, "spin_polarisation_at_fermi_level_percent": 37, "list_of_orders": [{"order": "parallel spins", "energy_meV_per_magnetic_atom": 0}, {"order": "spins opposed in all of the Sc2–Sc2 pairs at 5.45 Å", "energy_meV_per_magnetic_atom": 5.9}, {"order": "no moments", "energy_meV_per_magnetic_atom": 13.8}]}, "ground_state": {"method": "r²SCAN", "program": "dft", "energy_above_hull_meV_per_atom": 29}, "notes_on_the_results": {"notes": ["By their coarse meshes of k-points, the list's energies can be several meV off.", "The magnetic order is undecided, since the lowest states are too close to rank with confidence. One of them has opposed spins and no net moment, and the values are for another. DFT often gives a metal weak moments that the real one lacks, so this one's may not be real.", "This is the lowest state found from ten collinear starts. The list's distances and energies, per magnetic atom, are from rougher runs with fewer k-points, on the structure relaxed from parallel spins. With the two compared states relaxed and with the full k-points, the best other state lies 3.7 meV per magnetic atom higher. The atoms that count as magnetic here are 2/3 of the Sc."]}}